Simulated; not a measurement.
{"formula": "Na2Ag2MnCl6", "space_group": "C2/m", "property": "orbital make-up of the electronic states", "method": {"name": "r²SCAN+U+rVV10 (U = 1.7 eV on Mn), with Löwdin's projections of the states", "program": "our DFT code", "known_error": "In our tests on eleven compounds of Cr to Ni, VASP's U, which acts on other orbitals than our DFT code's, gave the d states 1 to 9 points more of the valence edge, in one made the lowest empty state another band's, and moved the d states' centre up by up to 0.4 eV and the anion's p down by up to 0.6 in the five where those were compared, while another choice of orbitals often changes a share by 10 to 60% of itself."}, "notes": ["Our DFT code projects the states on free atoms' orbitals, made orthogonal by Löwdin's method, and our own script averages over energy, so counts and shares are approximate.", "A shell's centre is the mean energy of the middle 80% of its filled states, over all its element's atoms, and its marks are the means around their 10% and 90% points. Its count includes its share of the bonds, so a formally empty shell has one too.", "Energies are from the valence-band top, and states are counted down to −12 eV, or −17 for Cl 3p. A shell may have gaps between its marks, so its centre is a mean and needn't be a level. Weight in a distant band can pull a mark far out, and the centre too.", "The U lowers the filled states of the shell that it acts on and raises the empty ones, so these figures depend on its size.", "The shares of the highest filled and the lowest empty state are means over any states that are degenerate with them. Those within 0.3 eV can differ, since a flatter band nearby can outweigh that state.", "The remaining notes are on the crystal's structure and ground state.", "In our tests on five chlorides and bromides, the gap in r²SCAN with a U was up to 1.5 eV too narrow.", "r²SCAN+U+rVV10 can choose the wrong magnetic order, or give one to a crystal that really has none."], "caution": "Some of these results are doubtful; see the notes after them.", "values": {"filled_shells": {"Ag 4d": {"electrons_per_atom": 9.9, "centre_eV": -1.77, "lower_mark_eV": -3.5, "upper_mark_eV": -0.5}, "Mn 3d": {"electrons_per_atom": 5.2, "centre_eV": -3.24, "lower_mark_eV": -4.5, "upper_mark_eV": -1.2}, "Cl 3p": {"electrons_per_atom": 5.7, "centre_eV": -2.81, "lower_mark_eV": -4.2, "upper_mark_eV": -0.9}}, "shares_within_0.3_eV_of_the_valence_band_top_percent": {"Cl 3p": 49, "Ag 4d": 41, "Mn 3d": 8, "the rest": 1}, "shares_within_0.3_eV_of_the_conduction_band_bottom_percent": {"Cl 3p": 6, "Mn 3d": 3, "the rest": 91}, "shares_of_the_highest_filled_state_percent": {"Cl 3p": 52, "Ag 4d": 39, "Mn 3d": 8, "the rest": 1}, "shares_of_the_lowest_empty_state_percent": {"Cl 3p": 4, "Mn 3d": 2, "the rest": 94}}, "structure": {"cell": {"a": 6.789, "b": 11.554, "c": 6.592, "beta": 109.94}, "sites": [["Na", "4g", 0, 0.3354, 0], ["Ag", "4h", 0, 0.1759, 0.5], ["Mn", "2a", 0, 0, 0], ["Cl", "4i", 0.2263, 0, 0.7676], ["Cl", "8j", 0.234, 0.1584, 0.2413]], "relaxed_in": "r²SCAN+U+rVV10 (U = 1.7 eV on Mn)", "starting_structure": "a calculated one from the Alexandria database"}, "ground_state": {"method": "r²SCAN+U+rVV10", "program": "our DFT code", "energy_above_hull_meV_per_atom": 22, "magnetic_order": "antiferromagnetic"}, "notes_on_the_results": {"notes": ["The rest of the states lies in shells that aren't named, such as most elements' outer s, or in no orbital, as between the atoms. At the conduction-band bottom it is so large that the named shells are a poor description. Most metals' empty p shells aren't projected on, so their neighbours' counts and shares take in part of that weight.", "The remaining notes are on the crystal's structure and ground state.", "The crystal's relaxation moved far from the starting structure."]}, "run_times": {"this_property": ["Our DFT code, r²SCAN+U+rVV10 single point with density of states (22 atoms, 36 k-points, 441-point k-mesh for the density of states, spin-polarised): 1.8 min on 16 vCPUs (Intel Xeon)."]}}